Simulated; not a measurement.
{"subject": "A step of wet etching: the Si–Si bond of SiH₂(SiH₃)–SiH₃, attacked in water by OH⁻, with 1 further water molecule", "context": "The cluster is a free molecule that stands for one site of silicon, with no lattice to hold it. The etchant is met in TMAH, KOH and ammonia baths. Clusters and etchants are crossed systematically, so this needn't be a workable etch, and one step's rate isn't a film's etch rate.", "cluster_smiles": "[SiH3][SiH2:1][SiH3:2]", "etchant_smiles": "[OH-:3]", "numbered_atoms": "1 is the centre, 2 leaves it, and 3 or an atom like it attacks. Protons on N, O, S and halogens are free to move, so the names are of the starting forms.", "total_charge": -1, "method": {"search": "A learned potential (OrbMol-v2), with a correction for the solvent that we fitted to DFT, searched at random for the complexes, intermediates and saddles, with protons passing directly or by way of the other molecules. It kept only paths on which the named etchant breaks the named bond, though a water may bind the centre too, and which leave the cluster's other bonds whole. So an attack by another of the molecules, on another bond or on a capping group may be faster. Most of that search ran on a quicker network that we taught to copy the potential, which then refined the lowest. All structures are closed shells, so no path by way of radicals, or of the solid's own electrons and holes, was searched.", "structures_and_vibrations": "B3LYP-D4 in PySCF, in a C-PCM continuum of water with SMD's radii (but at least 2 Å for metals), then converged the lowest candidates, followed each saddle downhill to both its ends by relaxations in short steps, and gave the vibrations, by differences of its forces. Its basis is def2-SVP on H to F, and def2-TZVP on heavier atoms without the main groups' f functions, with diffuse functions on N, chalcogens and halogens. Every structure, vibration and energy here is from DFT or beyond. ", "energies": "Final energies are single points by PySCF, in the def2-TZVPD basis with density fitting, in SMD's continuum of water at 25 °C, with SMD18's radii for Br and I and at least 2 Å for each metal. Elements past Kr have def2's scalar-relativistic core potentials, and there is no other relativity, no spin–orbit coupling and no counterpoise correction. The second continuum is C-PCM, with 1.2 times the van der Waals radii (1.32 Å for H, and at least 2.4 Å for metals) and no surface tensions. The values in a vacuum are on the same structures. There most ions with two or more negative charges don't bind their last electrons, which only the basis holds in. CCSD(T) is a composite estimate of its basis limit in a vacuum, with ωB97M-V's solvation energy added: Hartree–Fock in quadruple zeta, MP2's correlation extrapolated from triple and quadruple zeta (both by PySCF), and Psi4's DLPNO-CCSD(T) less its local MP2 in triple zeta, with its normal cut-offs, but for a tight one on pairs and looser ones on triples. The bases are jun-cc-pV(n+d)Z for H, B to F and Al to Cl, cc-pwCVnZ for the d block, and aug-cc-pwCVnZ less its highest diffuse shell for the heavier p block, with core potentials from Cu on. The d block's outer cores and the heavier p block's d shells are correlated, and other cores are frozen. On 14 small reactions of ours, the local approximation was 0.014 eV (0.6% of their mean size) from canonical CCSD(T) on average, and at most 0.04 eV (3%), and bound every complex a little too weakly.", "charges_and_bond_orders": "Charges, Wiberg's bond orders (both in intrinsic atomic orbitals) and frontier levels are ωB97M-V's in SMD. Atoms are numbered by their lines in that point's own structure, and angles are in degrees.", "free_energies": "A free energy adds to each method's energy the zero-point and thermal terms of a rigid rotor and harmonic oscillator, with Grimme's free-rotor entropy for soft modes, at 1 mol/L. Each state is the lowest arrangement that was found for it, with no symmetry number or entropy of conformers, so values are for one bond. Changes of conformer and of hydrogen bonds, the moves of protons away from an intermediate's centre or within the reactants' and products' complexes, and a metal's uptake of water are all taken to be fast.", "barriers_and_rates": "The barrier is the largest rise in free energy along the path, from the separate reactants, their complex, or any intermediate that is reached before that rise's top. B3LYP-D4, with estimated thermal terms, judges which minima off the path are so reached. But where such a minimum seemed deep enough to raise the barrier, and its way in lay within about 30 kJ/mol of that top, ωB97M-V at 25 °C settles it for all methods. Every method's barrier is along the path that is lowest by ωB97M-V, which needn't be its own lowest. Rates are Eyring's, with no tunnelling or recrossing. The continuum is that of pure water at 25 °C at every temperature, which is a rough stand-in for a hot or concentrated bath, and its own entropy is counted in the energy. Bringing molecules together costs a gas's entropy here, so a barrier from the separate reactants probably grows too fast with temperature, by roughly 15 kJ/mol in 100 K, and these rates give no reliable activation energy."}, "known_errors": "These calculations missed their check against measurements, in every method. On 31 measured rates of molecules in water, ωB97M-V's barriers are 13 kJ/mol (17%) off on average, which is over a hundredfold in rate. It orders 49 of 53 clearly different pairs of molecules' rates rightly, but its differences are about as far off as the measured ones are large. Against 19 etch rates of Si, Ge and their compounds, each taken as one site's barrier, it's 27 kJ/mol (30%) off, and orders only 16 of 21 clear pairs rightly, so it doesn't predict selectivities. Its 22 activation energies are 30 kJ/mol (51%) too low on average. No molecule tested an oxidation, fluoride's attack on Si, or any bond of Si or Ge but Si–O, and nothing tested HfO₂, ZrO₂, a low-k film or any III–V compound but AlN. For Si–Si and Si–H bonds, ωB97M-V's barriers are 4 kJ/mol (5%) off on average against five etch rates of silicon, in baths with no oxidant. The continuum alone hydrates a small ion too weakly, so with few waters the separate reactants lie too high, by tens of kJ/mol where there are none, and the levels above them are too low. The barrier can still be much higher, with so little water to carry a proton or hydrate the group that leaves. Water's own path also runs in such a bath, so a barrier above water's doesn't mean that this etchant slows the step. In our own tests, three new searches in place of the one, with an earlier and less thorough way of following them up, moved 102 barriers by 4 kJ/mol (6%) on average, 13 of them by over 10, and by at most 26. Converging and vibrating the structures again in a triple-zeta basis on every atom moved 21 smaller cases' barriers by 1.2 kJ/mol (1.4%) on average, and by at most 4. The forces leave out the grid's response. Adding it, on a finer grid, moved 34 structures' free energies by 0.3 kJ/mol on average (0.4% of a typical barrier), and by at most 3.", "separate_reactants": {"about": "The zero of every level is the cluster alone at 1 mol/L, and the etchant together with its waters at 1 mol/L, each in the continuum.", "cluster": {"centre": "Si2", "centre's_charge": 0.2, "centre's_neighbours": [{"atoms": "Si2–Si3", "group": "SiH₃, which leaves", "length_ang": 2.348, "bond_order": 1.01, "charge": 0.4}, {"atoms": "Si2–Si1", "group": "SiH₃", "length_ang": 2.347, "bond_order": 1.01, "charge": 0.4, "angle_from_the_leaving_atom": 111}, {"atoms": "Si2–H7", "group": "H", "length_ang": 1.489, "bond_order": 0.96, "charge": -0.11, "angle_from_the_leaving_atom": 110}, {"atoms": "Si2–H8", "group": "H", "length_ang": 1.489, "bond_order": 0.96, "charge": -0.11, "angle_from_the_leaving_atom": 110}], "highest_filled_eV": -9.796, "lowest_empty_eV": 1.121}, "etchant_with_its_waters": {"molecules": "OH⁻ + H₂O", "highest_filled_eV": -9.357}}, "mechanism": "associative: the centre takes a new group, and the bond breaks afterwards", "lowest_path_found": [{"point": "the reactants' complex", "molecules": "Si₃H₈ + OH⁻ + H₂O", "free_energy_at_25_C_kJ_per_mol": {"ωB97M-V": 25.9, "PBE0-D3(BJ)": 26.7, "r²SCAN-D4": 24.5, "LC-ωPBE-D3(BJ)": 26.9, "CCSD(T)": 27.1, "ωB97M-V in C-PCM": 31.0}, "energy_without_thermal_terms_by_ωB97M-V_kJ_per_mol": -14.6, "centre": "Si2", "centre's_charge": 0.19, "centre's_neighbours": [{"atoms": "Si2–Si3", "group": "SiH₃, which leaves", "length_ang": 2.347, "bond_order": 1.01, "charge": 0.4}, {"atoms": "Si2–Si1", "group": "SiH₃", "length_ang": 2.347, "bond_order": 1.01, "charge": 0.39, "angle_from_the_leaving_atom": 110}, {"atoms": "Si2–H9", "group": "H", "length_ang": 1.487, "bond_order": 0.96, "charge": -0.11, "angle_from_the_leaving_atom": 110}, {"atoms": "Si2–H10", "group": "H", "length_ang": 1.49, "bond_order": 0.96, "charge": -0.11, "angle_from_the_leaving_atom": 109}]}, {"point": "saddle 1", "what": "Between the two ends of its descents, Si2–O5 forms.", "unstable_mode_per_cm": "43, which isn't imaginary", "that_mode_mostly_changes": ["Si2–O5"], "free_energy_at_25_C_kJ_per_mol": {"ωB97M-V": 32.7, "PBE0-D3(BJ)": 37.2, "r²SCAN-D4": 32.4, "LC-ωPBE-D3(BJ)": 38.7, "CCSD(T)": 38.5, "ωB97M-V in C-PCM": 20.7}, "energy_without_thermal_terms_by_ωB97M-V_kJ_per_mol": -17.2, "centre": "Si2", "centre's_charge": 0.25, "centre's_neighbours": [{"atoms": "Si2–Si3", "group": "SiH₃, which leaves", "length_ang": 2.334, "bond_order": 1.0, "charge": 0.4}, {"atoms": "Si2–Si1", "group": "SiH₃", "length_ang": 2.333, "bond_order": 1.0, "charge": 0.41, "angle_from_the_leaving_atom": 113}, {"atoms": "Si2–O5", "group": "OH", "length_ang": 2.597, "bond_order": 0.09, "charge": -1.02, "hydrogen_bonds_accepted": 1, "angle_from_the_leaving_atom": 75}, {"atoms": "Si2–H9", "group": "H", "length_ang": 1.513, "bond_order": 0.89, "charge": -0.19, "angle_from_the_leaving_atom": 106}, {"atoms": "Si2–H10", "group": "H", "length_ang": 1.485, "bond_order": 0.95, "charge": -0.12, "angle_from_the_leaving_atom": 114}]}, {"point": "intermediate 1", "what": "an adduct", "molecules": "Si₃H₉O⁻ + H₂O", "free_energy_at_25_C_kJ_per_mol": {"ωB97M-V": 5.2, "PBE0-D3(BJ)": 7.7, "r²SCAN-D4": 6.0, "LC-ωPBE-D3(BJ)": 17.7, "CCSD(T)": 11.4, "ωB97M-V in C-PCM": -15.0}, "energy_without_thermal_terms_by_ωB97M-V_kJ_per_mol": -42.1, "centre": "Si2", "centre's_charge": 0.57, "centre's_neighbours": [{"atoms": "Si2–Si3", "group": "SiH₃, which leaves", "length_ang": 2.345, "bond_order": 0.95, "charge": 0.29}, {"atoms": "Si2–Si1", "group": "SiH₃", "length_ang": 2.564, "bond_order": 0.71, "charge": 0.11, "angle_from_the_leaving_atom": 87}, {"atoms": "Si2–O4", "group": "OH", "length_ang": 1.823, "bond_order": 0.43, "charge": -0.94, "hydrogen_bonds_accepted": 1, "angle_from_the_leaving_atom": 98}, {"atoms": "Si2–H9", "group": "H", "length_ang": 1.496, "bond_order": 0.88, "charge": -0.19, "angle_from_the_leaving_atom": 119}, {"atoms": "Si2–H10", "group": "H", "length_ang": 1.499, "bond_order": 0.88, "charge": -0.19, "angle_from_the_leaving_atom": 118}]}, {"point": "saddle 2", "what": "Between the two ends of its descents, Si2–Si3 breaks.", "unstable_mode_per_cm": "159i", "that_mode_mostly_changes": ["Si2–Si3"], "free_energy_at_25_C_kJ_per_mol": {"ωB97M-V": 10.8, "PBE0-D3(BJ)": 16.6, "r²SCAN-D4": 17.7, "LC-ωPBE-D3(BJ)": 27.3, "CCSD(T)": 19.5, "ωB97M-V in C-PCM": -5.8}, "energy_without_thermal_terms_by_ωB97M-V_kJ_per_mol": -32.1, "centre": "Si2", "centre's_charge": 0.7, "centre's_neighbours": [{"atoms": "Si2–Si3", "group": "SiH₃, which leaves", "length_ang": 2.889, "bond_order": 0.43, "charge": -0.1}, {"atoms": "Si2–Si1", "group": "SiH₃", "length_ang": 2.326, "bond_order": 0.98, "charge": 0.33, "angle_from_the_leaving_atom": 81}, {"atoms": "Si2–O5", "group": "OH", "length_ang": 1.739, "bond_order": 0.56, "charge": -0.97, "hydrogen_bonds_accepted": 0, "angle_from_the_leaving_atom": 176}, {"atoms": "Si2–H9", "group": "H", "length_ang": 1.488, "bond_order": 0.89, "charge": -0.19, "angle_from_the_leaving_atom": 81}, {"atoms": "Si2–H10", "group": "H", "length_ang": 1.49, "bond_order": 0.89, "charge": -0.18, "angle_from_the_leaving_atom": 75}]}, {"point": "intermediate 2", "what": "an intermediate with the bond broken and a new group on the centre", "molecules": "Si₂H₆O + SiH₃⁻ + H₂O", "free_energy_at_25_C_kJ_per_mol": {"ωB97M-V": 4.0, "PBE0-D3(BJ)": 11.3, "r²SCAN-D4": 7.0, "LC-ωPBE-D3(BJ)": 23.6, "CCSD(T)": 10.4, "ωB97M-V in C-PCM": -17.4}, "energy_without_thermal_terms_by_ωB97M-V_kJ_per_mol": -36.4, "centre": "Si2", "centre's_charge": 0.84, "centre's_neighbours": [{"atoms": "Si2–Si3", "group": "SiH₃, which leaves", "length_ang": 4.084, "bond_order": 0.03, "charge": -0.25}, {"atoms": "Si2–Si1", "group": "SiH₃", "length_ang": 2.352, "bond_order": 0.97, "charge": 0.33, "angle_from_the_leaving_atom": 68}, {"atoms": "Si2–O4", "group": "OH", "length_ang": 1.662, "bond_order": 0.76, "charge": -0.91, "hydrogen_bonds_accepted": 1, "angle_from_the_leaving_atom": 48}, {"atoms": "Si2–H9", "group": "H", "length_ang": 1.487, "bond_order": 0.92, "charge": -0.16, "angle_from_the_leaving_atom": 141}, {"atoms": "Si2–H10", "group": "H", "length_ang": 1.49, "bond_order": 0.9, "charge": -0.18, "angle_from_the_leaving_atom": 110}]}, {"point": "saddle 3", "what": "Between the two ends of its descents, H15 moves from O5 to Si3.", "unstable_mode_per_cm": "1042i", "that_mode_mostly_changes": ["O5–H15", "Si3–H15"], "free_energy_at_25_C_kJ_per_mol": {"ωB97M-V": 5.3, "PBE0-D3(BJ)": 8.2, "r²SCAN-D4": -2.0, "LC-ωPBE-D3(BJ)": 21.0, "CCSD(T)": 11.9, "ωB97M-V in C-PCM": -15.0}, "energy_without_thermal_terms_by_ωB97M-V_kJ_per_mol": -24.1, "centre": "Si2", "centre's_charge": 0.85, "centre's_neighbours": [{"atoms": "Si2–Si3", "group": "SiH₃, which leaves", "length_ang": 4.038, "bond_order": 0, "charge": -0.03}, {"atoms": "Si2–Si1", "group": "SiH₃", "length_ang": 2.358, "bond_order": 0.96, "charge": 0.31, "angle_from_the_leaving_atom": 69}, {"atoms": "Si2–O5", "group": "OH", "length_ang": 1.639, "bond_order": 0.83, "charge": -0.98, "hydrogen_bonds_accepted": 1, "angle_from_the_leaving_atom": 44}, {"atoms": "Si2–H9", "group": "H", "length_ang": 1.494, "bond_order": 0.89, "charge": -0.19, "angle_from_the_leaving_atom": 123}, {"atoms": "Si2–H10", "group": "H", "length_ang": 1.494, "bond_order": 0.9, "charge": -0.19, "angle_from_the_leaving_atom": 130}], "other_changing_bonds": [{"atoms": "Si3–H15", "length_ang": 1.869, "bond_order": 0.51}, {"atoms": "O5–H15", "length_ang": 1.205, "bond_order": 0.42}], "other_imaginary_modes_counted_as_real_per_cm": ["2i"]}, {"point": "the products' complex", "molecules": "Si₂H₅O⁻ + SiH₄ + H₂O", "free_energy_at_25_C_kJ_per_mol": {"ωB97M-V": -80.8, "PBE0-D3(BJ)": -60.2, "r²SCAN-D4": -74.7, "LC-ωPBE-D3(BJ)": -65.6, "CCSD(T)": -76.6, "ωB97M-V in C-PCM": -89.5}, "energy_without_thermal_terms_by_ωB97M-V_kJ_per_mol": -120.2, "centre": "Si2", "centre's_charge": 0.88, "centre's_neighbours": [{"atoms": "Si2–Si3", "group": "SiH₄, which leaves", "length_ang": 4.115, "bond_order": 0, "charge": 0.57}, {"atoms": "Si2–Si1", "group": "SiH₃", "length_ang": 2.368, "bond_order": 0.92, "charge": 0.27}, {"atoms": "Si2–O5", "group": "O", "length_ang": 1.602, "bond_order": 0.98, "charge": -1.15, "hydrogen_bonds_accepted": 1}, {"atoms": "Si2–H9", "group": "H", "length_ang": 1.504, "bond_order": 0.86, "charge": -0.22}, {"atoms": "Si2–H10", "group": "H", "length_ang": 1.506, "bond_order": 0.86, "charge": -0.22}]}], "barrier": {"at_25_C_kJ_per_mol": {"ωB97M-V": 32.7, "PBE0-D3(BJ)": 37.2, "r²SCAN-D4": 32.4, "LC-ωPBE-D3(BJ)": 38.7, "CCSD(T)": 38.5, "ωB97M-V in C-PCM": 31.0}, "range_over_the_methods_kJ_per_mol": 7.7, "that_range_as_percent_of_ωB97M-V's_barrier": 24, "by_ωB97M-V_it_runs": "from the separate reactants to saddle 1", "its_parts_by_ωB97M-V_kJ_per_mol": {"energy_in_a_vacuum": -121.9, "the_continuum": 104.7, "zero_point_energy": 8.1, "thermal_enthalpy": -0.6, "minus_T_times_entropy": 42.3}, "the_same_rise_by_the_structures'_B3LYP-D4_kJ_per_mol": 40.5}, "rates": [{"celsius": 25, "barrier_by_ωB97M-V_kJ_per_mol": 32.7, "log10_of_the_rate_per_second_with_1_mol_per_L_of_etchant": {"ωB97M-V": 7.1, "PBE0-D3(BJ)": 6.3, "r²SCAN-D4": 7.1, "LC-ωPBE-D3(BJ)": 6.0, "CCSD(T)": 6.0, "ωB97M-V in C-PCM": 7.4}, "log10_of_the_dilute_rate_constant_from_the_separate_reactants_by_ωB97M-V_L_per_mol_s": 7.1}, {"celsius": 80, "barrier_by_ωB97M-V_kJ_per_mol": 40.7, "log10_of_the_rate_per_second_with_1_mol_per_L_of_etchant": {"ωB97M-V": 6.8, "PBE0-D3(BJ)": 6.2, "r²SCAN-D4": 6.9, "LC-ωPBE-D3(BJ)": 5.9, "CCSD(T)": 6.0, "ωB97M-V in C-PCM": 7.3}}], "net_reaction": {"about": "That bond's reaction with the neutral reagent, between separate molecules in the continuum with no explicit water, each at 1 mol/L but for water, which is pure. Against eight measured equilibria, ωB97M-V's net reactions are 28 kJ/mol (109%) too favourable for the four in which HF replaces a borate's OH, and 6 (47%) off on average for the rest.", "smiles": "O + [SiH3][SiH2][SiH3] >> O[SiH2][SiH3] + [SiH4]", "free_energy_at_25_C_kJ_per_mol": {"ωB97M-V": -72.9, "PBE0-D3(BJ)": -51.1, "r²SCAN-D4": -63.9, "LC-ωPBE-D3(BJ)": -58.8, "CCSD(T)": -66.5, "ωB97M-V in C-PCM": -77.0}, "energy_without_thermal_terms_by_ωB97M-V_kJ_per_mol": -57.0}, "starts_in_the_search": 9878, "doubts": ["Some of these results are doubtful; see the notes after them."], "series": ["Si–SiH₃, with H or SiH₃ on the centre, in which what changes is the number of SiH₃ groups on the centre", "Si(SiH₃)–SiH₃, with H or OH on the centre, in which what changes is the number of OH groups on the centre", "Si(SiH₃)–SiH₃, with H or F on the centre, in which what changes is the number of F groups on the centre", "MH₂ with two M′H₃ groups, one of which leaves, in which what changes is the elements M and M′", "SiH₂(SiH₃)–SiH₃ with each etchant"], "structures_ang": {"the separate cluster": ["Si 0.111 -1.782 0.814", "Si -0.860 0.305 0.353", "Si 0.521 1.559 -1.073", "H 0.327 -2.533 -0.451", "H 1.427 -1.596 1.481", "H -0.759 -2.597 1.703", "H -2.189 0.105 -0.289", "H -1.071 1.049 1.626", "H -0.070 2.893 -1.359", "H 0.709 0.839 -2.360", "H 1.854 1.757 -0.445"], "the reactants' complex": ["Si -0.705 -0.052 1.848", "Si -1.116 0.748 -0.319", "Si -1.347 -1.047 -1.814", "O 2.573 -0.581 -0.654", "O 2.654 1.400 0.932", "H -0.385 1.055 2.787", "H -1.920 -0.750 2.349", "H 0.420 -1.021 1.848", "H -0.018 1.648 -0.761", "H -2.379 1.538 -0.314", "H -2.580 -1.813 -1.486", "H -1.451 -0.572 -3.219", "H -0.184 -1.966 -1.710", "H 1.869 -1.191 -0.391", "H 2.587 0.581 0.282", "H 1.982 2.022 0.621"], "saddle 1": ["Si 0.541 -0.621 -2.326", "Si 1.274 0.146 -0.249", "Si -0.135 1.756 0.686", "O -1.062 -1.499 2.690", "O -0.958 -1.110 0.181", "H 0.493 -2.106 -2.396", "H 1.444 -0.186 -3.438", "H -0.806 -0.088 -2.664", "H 2.597 0.838 -0.489", "H 1.645 -0.942 0.692", "H -1.382 1.914 -0.111", "H -0.518 1.424 2.085", "H 0.502 3.108 0.739", "H -0.845 -0.652 3.103", "H -1.041 -1.308 1.665", "H -1.748 -0.674 -0.169"], "intermediate 1": ["Si 2.242 1.103 0.797", "Si -0.251 0.671 0.384", "Si 0.399 -0.504 -1.539", "O -2.049 0.396 0.267", "O -2.606 -2.242 0.264", "H 2.470 1.845 2.096", "H 3.191 -0.064 0.951", "H 2.987 1.978 -0.185", "H -0.260 -0.032 1.704", "H -0.379 2.161 0.287", "H 1.212 -1.698 -1.157", "H -0.685 -1.019 -2.434", "H 1.280 0.337 -2.403", "H -2.456 0.820 -0.504", "H -2.673 -2.489 1.198", "H -2.423 -1.263 0.275"], "saddle 2": ["Si 1.627 -0.592 0.841", "Si -0.094 -1.218 -0.593", "Si -0.046 1.623 -1.117", "O -1.888 1.278 1.959", "O -0.064 -2.942 -0.372", "H 2.719 0.086 0.088", "H 2.284 -1.724 1.577", "H 1.141 0.347 1.888", "H -1.491 -0.894 -0.198", "H 0.149 -1.109 -2.059", "H -0.393 2.830 -0.250", "H -1.039 1.863 -2.244", "H 1.209 2.170 -1.776", "H -2.121 0.337 1.946", "H -1.278 1.378 1.206", "H -0.715 -3.434 -0.896"], "intermediate 2": ["Si 1.529 -1.108 1.139", "Si 1.600 0.714 -0.347", "Si -2.118 0.172 1.251", "O 0.089 1.142 -0.889", "O -0.698 0.502 -3.455", "H 0.929 -0.752 2.452", "H 0.771 -2.249 0.562", "H 2.925 -1.570 1.393", "H 2.414 0.357 -1.539", "H 2.271 1.866 0.319", "H -1.968 0.668 2.685", "H -3.612 0.443 1.097", "H -2.212 -1.317 1.562", "H -0.675 0.874 -0.242", "H -0.822 -0.458 -3.456", "H -0.422 0.715 -2.533"], "saddle 3": ["Si -1.277 -1.812 0.829", "Si -0.347 0.174 1.696", "Si -0.142 0.086 -2.336", "O 2.486 2.503 0.620", "O 0.120 1.208 0.514", "H -1.619 -2.725 1.958", "H -2.533 -1.564 0.068", "H -0.340 -2.546 -0.064", "H 0.801 -0.207 2.574", "H -1.366 0.795 2.594", "H -1.450 -0.577 -2.714", "H 0.842 -0.997 -2.723", "H 0.028 1.047 -3.495", "H 3.162 1.820 0.497", "H 0.012 0.784 -0.609", "H 1.624 2.010 0.589"], "the products' complex": ["Si 0.346 0.020 2.152", "Si 1.572 0.990 0.374", "Si -0.531 -1.735 -1.881", "O -1.900 1.918 -0.207", "O 0.650 1.743 -0.698", "H 1.230 -0.755 3.074", "H -0.718 -0.918 1.692", "H -0.334 1.052 2.990", "H 2.408 -0.119 -0.204", "H 2.580 1.884 1.048", "H -1.017 -2.996 -2.498", "H 0.161 -0.924 -2.911", "H -1.688 -0.980 -1.343", "H 0.409 -2.058 -0.784", "H -2.262 1.042 -0.403", "H -0.906 1.834 -0.402"]}, "notes_on_the_results": {"doubts": ["For saddle 1: the surface is so flat that the vibrations don't confirm it as a saddle."]}, "run_times": ["search by a learned potential (OrbMol-v2) plus a model of solvation, 2 runs (11 to 16 atoms): 46 to 827 s each on 16 vCPUs (AMD EPYC, Intel Xeon).", "convergence of saddles, with the descents to their ends, by B3LYP-D4 in C-PCM water, in PySCF, 3 runs (16 atoms): 287 to 356 s each on 4 vCPUs (AMD EPYC).", "relaxation of the lowest candidates by B3LYP-D4 in C-PCM water, in PySCF, 9 runs (3 to 16 atoms): 15 to 234 s each on 4 vCPUs (AMD EPYC, Intel Xeon).", "vibrations by B3LYP-D4 in C-PCM water, in PySCF, 7 runs (16 atoms): 103 to 167 s each on 16 vCPUs (AMD EPYC, Intel Xeon).", "vibrations by B3LYP-D4 in C-PCM water, in PySCF, 5 runs (3 to 11 atoms): 7 to 121 s each on 4 vCPUs (AMD EPYC).", "search by a learned potential (OrbMol-v2) plus a model of solvation, 4 runs (3 to 9 atoms): 10 to 234 s each on 4 vCPUs (AMD EPYC).", "def2-TZVPD single points in PySCF, in four functionals in SMD water, and in ωB97M-V also in C-PCM and a vacuum, 12 runs (3 to 16 atoms): 18 to 269 s each on 4 vCPUs (AMD EPYC, Intel Xeon)."]}